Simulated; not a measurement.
{"material": "CaPb₃ on AlGaAs₂(110)", "family": "metallic compounds on III–V and II–VI semiconductors", "design": {"semiconductor": "AlGaAs2", "face": "(110)", "contact": "CaPb3"}, "name": "CaPb₃ on AlGaAs₂(110)", "semiconductor": "AlGaAs2", "semiconductor_face": "(110)", "contact": "CaPb3", "contact_structure": "relaxed from COD 5910096", "contact_space_group": "Pm-3m", "spin": "none, so any magnetic order is left out", "terminating_element": null, "segregated_element": null, "method": "Periodic cells of alternating semiconductor and contact, each with two interfaces and its own orientation of the contact, which takes the strain. The learned potential PET-MAD chose each cell's endings and arrangement. Our DFT code then relaxed all but the semiconductor's middle in r²SCAN (with that build's own PAW datasets, at 480 eV). That build's own runs of the bulk crystals set its energies and levels against tables of the crystals' lattices, energies of formation and HSE06 band edges. Those tables and the comparison with measurements were made beforehand, with older builds of our DFT code. A barrier joins r²SCAN's Fermi level to the bulk's HSE06 band edges through the electrostatic potential in that middle, with spin–orbit coupling in the valence edge. It and the interface energy are means of the cell's two interfaces. The interface energy is against the bulk semiconductor and the strained contact, whose strain energy is the learned potential's, at the chemical potentials given, which are in the middle of any range that is left free, and against the pure element for any added atoms. That with no reservoir has each cell at the potentials that favour it least, of those that the two crystals allow with the difference between the two mixed elements held as given. A relaxation has settled once its forces are under 0.12 eV/Å and the next step promises under 0.03 eV, or once they are under 0.35 eV/Å and two steps have gained under 0.03 eV.", "check_against_measurements": {"summary": "This method failed its comparison with measurements on such contacts. Against 47 published barriers of cleanly laid contacts on III–V crystals, nearly all pure metals and two on an antimony-covered face, it was 0.30 eV off (root mean square), and 0.19 eV too low on average. The difference between two contacts on one crystal was 0.22 eV off, which is worse than the 0.17 eV of predicting none, though the difference between two semiconductors under one metal did beat that. These compounds, the ordered alloys and interface energies are unchecked. So these values are this method's, and aren't known to be a real contact's.", "properties": {}}, "notes": ["arsenic's chemical potential is against its layers as r²SCAN relaxed them, which lie much further apart than in grey arsenic", "every interface is clean and at 0 K; the search lets the outer 3 to 4 Å of each crystal mix, which for a reactive metal can take up most or all of the contact, as that may be only 11 Å thick", "the search is short and can miss the lowest arrangement, and the barriers have no image lowering or band bending", "the k-mesh is shifted to leave out the zone's centre, so states at a band's very edge aren't sampled; a negative barrier means that the Fermi level lies in the band, and its size is rough", "VASP supplied the band edges' small steps from the k-mesh to the true extrema, and the spin–orbit shift", "the two mixed elements' chemical potentials differ as the energies of formation of AlAs and GaAs do, or as nearly as the contact allows", "AlGaAs₂ is an ordered crystal, which stands for the alloy with equal parts", "a parent compound's calculated gap is 0.2 to 0.4 eV too narrow, so this crystal's is probably narrower than the real alloy's"], "caution": "Some of these results are doubtful; see the notes after them.", "electron_barrier_eV": 1.03, "hole_barrier_eV": 0.71, "hse06_band_gap_eV": 1.74, "interface_energy_J_per_m2": 0.26, "interface_energy_with_no_reservoir_J_per_m2": 0.85, "values_are": "means over the cells", "cells_without_a_result": 0, "barrier_standard_error_eV": 0.2, "barrier_standard_error_is": "from the difference between a cell's two interfaces", "chemical_potentials_against_the_elements_eV": {"Al": -0.79, "Ga": -0.45, "As": -0.45, "Ca": -0.8, "Pb": -0.27}, "cells": [{"contact_face": "(110)", "contact_strains_percent": [0.0, -0.1], "area_angstrom2": 68.3, "formula": "Al21As45Ca13Ga21Pb25", "electron_barrier_eV": 1.03, "hole_barrier_eV": 0.71, "interface_energy_J_per_m2": 0.26, "rough_electron_barriers_at_the_semiconductors_upper_and_lower_faces_from_the_field_in_its_middle_eV": [0.83, 1.23], "k_mesh": [4, 4, 1], "largest_force_eV_per_angstrom": 0.075, "relaxation_settled": true, "thickest_mixed_layer_angstrom": 1.7, "contact_atoms": 38, "contact_atoms_over_3.6_angstrom_from_the_semiconductors": 27, "structure_from_the_learned_potential": {"lattice_angstrom": [[4.015, 5.667, 0.0], [-8.029, 5.667, 0.0], [1.917, -3.072, 46.62]], "species": ["Pb", "Pb", "Pb", "Pb", "Ca", "Ca", "Ca", "Pb", "As", "As", "Ga", "As", "Ga", "Al", "Al", "As", "Al", "As", "As", "As", "As", "As", "Ga", "Ga", "Ga", "Al", "Al", "Al", "As", "As", "As", "Ga", "As", "Ga", "As", "Ga", "As", "Al", "Al", "Al", "As", "As", "As", "Ga", "As", "Ga", "As", "Ga", "As", "Al", "Al", "Al", "As", "As", "As", "Ga", "As", "Ga", "As", "Ga", "As", "Al", "Al", "Al", "As", "As", "As", "Ga", "As", "Ga", "As", "Ga", "As", "As", "As", "As", "Al", "Al", "Al", "Ga", "Ga", "Ga", "As", "As", "As", "As", "Al", "Al", "As", "As", "Al", "Ca", "Ga", "As", "As", "As", "Ca", "Ca", "Pb", "Pb", "Ca", "Pb", "Pb", "Pb", "Pb", "Pb", "Pb", "Ca", "Ca", "Pb", "Pb", "Pb", "Pb", "Pb", "Pb", "Ca", "Ca", "Pb", "Pb", "Pb", "Pb", "Pb", "Pb", "Ca", "Ca"], "cartesian_positions_angstrom": [[-6.738, 6.572, -18.168], [-2.523, 4.072, -18.166], [-0.637, 6.532, -18.121], [-4.672, 9.802, -17.993], [-3.842, 6.996, -16.516], [0.161, 3.114, -15.999], [-0.154, 8.603, -15.689], [-3.885, 10.996, -14.625], [-5.899, 7.345, -14.294], [2.018, 7.233, -14.256], [-4.09, 5.48, -14.137], [-2.115, 7.172, -14.072], [-0.024, 6.006, -13.726], [-5.947, 8.467, -12.12], [-2.024, 2.826, -12.101], [0.033, 4.222, -12.098], [-2.041, 8.493, -11.98], [-4.0, 9.929, -12.028], [-4.04, 4.234, -12.006], [-6.024, 7.101, -10.073], [2.019, 7.099, -10.071], [-2.005, 7.056, -10.014], [-4.006, 11.342, -10.032], [0.013, 5.663, -10.022], [-4.027, 5.666, -10.003], [-6.011, 8.493, -8.04], [-2.01, 2.828, -8.038], [-2.012, 8.495, -8.023], [-4.013, 9.912, -8.033], [0.007, 4.227, -8.033], [-4.02, 4.229, -8.017], [-4.015, 5.667, -6.022], [-2.007, 7.089, -6.022], [4.015, 5.667, -6.022], [-6.022, 7.089, -6.022], [-0.0, 5.667, -6.022], [-2.007, 1.422, -6.022], [-2.007, 8.5, -4.015], [2.007, 2.833, -4.015], [-2.007, 2.833, -4.015], [-4.015, 4.245, -4.015], [-4.015, 9.911, -4.015], [-0.0, 4.245, -4.015], [-4.015, 5.667, -2.007], [-2.007, 7.089, -2.007], [4.015, 5.667, -2.007], [-6.022, 7.089, -2.007], [-0.0, 5.667, -2.007], [-2.007, 1.422, -2.007], [-2.007, 8.5, -0.0], [-6.022, 8.5, -0.0], [-2.007, 2.833, -0.0], [-4.015, 4.245, 0.0], [-4.015, 9.911, 0.0], [-0.0, 4.245, 0.0], [-4.015, 5.667, 2.007], [-2.007, 7.089, 2.007], [4.015, 5.667, 2.007], [-6.022, 7.089, 2.007], [-0.0, 5.667, 2.007], [-2.007, 1.422, 2.007], [-2.007, 8.5, 4.015], [-6.022, 8.5, 4.015], [-2.007, 2.833, 4.015], [-4.015, 4.245, 4.015], [-4.015, 9.911, 4.015], [-0.0, 4.245, 4.015], [-4.015, 5.667, 6.022], [-2.007, 7.089, 6.022], [4.015, 5.667, 6.022], [-6.022, 7.089, 6.022], [-0.0, 5.667, 6.022], [-2.007, 1.422, 6.022], [-0.01, 4.209, 7.986], [-4.015, 4.24, 8.031], [-4.009, 9.905, 8.041], [-2.038, 2.826, 8.024], [-6.002, 8.49, 8.024], [-2.0, 8.479, 8.071], [0.01, 5.607, 9.947], [-4.05, 11.371, 10.008], [-3.982, 5.603, 10.066], [-5.985, 7.026, 9.994], [1.977, 7.114, 10.062], [-2.026, 7.122, 10.173], [0.128, 4.186, 11.991], [-5.962, 8.35, 12.014], [-1.906, 2.946, 12.054], [-3.988, 4.285, 12.131], [-4.191, 10.127, 12.111], [-2.194, 8.824, 12.159], [-0.237, 6.834, 12.726], [-7.88, 5.968, 14.198], [-1.89, 1.784, 14.291], [-5.945, 7.359, 14.232], [-2.33, 7.688, 14.443], [1.595, 4.459, 14.665], [-4.115, 5.355, 14.828], [-0.256, 6.71, 16.192], [-3.536, 9.578, 16.27], [-1.503, 3.33, 16.756], [-4.787, 3.711, 17.942], [1.551, 3.607, 18.081], [-2.876, 6.281, 18.163], [-0.719, 0.688, 18.364], [-5.782, 6.55, 19.772], [-1.667, 3.66, 19.989], [-3.599, 9.228, 19.823], [0.228, 6.534, 19.87], [-2.733, 6.476, 21.642], [-4.703, 3.671, 21.596], [1.331, 3.654, 21.54], [-0.696, 0.772, 21.622], [-3.671, 9.326, 23.393], [0.276, 6.53, 23.393], [-5.715, 6.516, 23.413], [-1.682, 3.66, 23.397], [-4.738, 3.638, 25.093], [-2.688, 6.548, 25.165], [-0.704, 0.837, 25.148], [1.336, 3.702, 25.118], [-5.655, 6.466, 26.996], [-1.671, 3.719, 26.822], [-3.774, 9.402, 26.887], [0.356, 6.492, 26.89]]}, "structure_relaxed_in_r2scan": {"lattice_angstrom": [[4.015, 5.667, 0.0], [-8.029, 5.667, 0.0], [1.914, -3.05, 46.632]], "species": ["Pb", "Pb", "Pb", "Pb", "Ca", "Ca", "Ca", "Pb", "As", "As", "Ga", "As", "Ga", "Al", "Al", "As", "Al", "As", "As", "As", "As", "As", "Ga", "Ga", "Ga", "Al", "Al", "Al", "As", "As", "As", "Ga", "As", "Ga", "As", "Ga", "As", "Al", "Al", "Al", "As", "As", "As", "Ga", "As", "Ga", "As", "Ga", "As", "Al", "Al", "Al", "As", "As", "As", "Ga", "As", "Ga", "As", "Ga", "As", "Al", "Al", "Al", "As", "As", "As", "Ga", "As", "Ga", "As", "Ga", "As", "As", "As", "As", "Al", "Al", "Al", "Ga", "Ga", "Ga", "As", "As", "As", "As", "Al", "Al", "As", "As", "Al", "Ca", "Ga", "As", "As", "As", "Ca", "Ca", "Pb", "Pb", "Ca", "Pb", "Pb", "Pb", "Pb", "Pb", "Pb", "Ca", "Ca", "Pb", "Pb", "Pb", "Pb", "Pb", "Pb", "Ca", "Ca", "Pb", "Pb", "Pb", "Pb", "Pb", "Pb", "Ca", "Ca"], "cartesian_positions_angstrom": [[-6.698, 6.606, -18.173], [-2.587, 3.955, -18.078], [-0.509, 6.181, -17.506], [-4.687, 9.624, -18.125], [-3.823, 7.026, -16.416], [0.084, 3.037, -15.855], [-0.153, 8.714, -15.475], [-3.956, 10.958, -14.561], [-5.917, 7.294, -14.248], [2.021, 7.257, -14.22], [-4.045, 5.595, -13.986], [-2.11, 7.218, -14.032], [-0.047, 5.826, -14.238], [-6.01, 8.495, -12.117], [-1.977, 2.837, -12.107], [0.018, 4.294, -12.185], [-2.04, 8.509, -11.967], [-4.024, 9.915, -11.971], [-4.019, 4.229, -11.952], [-6.033, 7.111, -10.063], [2.017, 7.117, -10.066], [-2.002, 7.069, -10.001], [-4.016, 11.362, -10.02], [0.016, 5.676, -10.102], [-4.027, 5.69, -9.991], [-6.024, 8.504, -8.042], [-2.005, 2.84, -8.041], [-2.009, 8.505, -8.019], [-4.016, 9.921, -8.025], [0.006, 4.26, -8.061], [-4.018, 4.248, -8.008], [-4.015, 5.667, -6.022], [-2.007, 7.089, -6.022], [4.015, 5.667, -6.022], [-6.022, 7.089, -6.022], [0.0, 5.667, -6.022], [-2.007, 1.422, -6.022], [-2.007, 8.5, -4.015], [2.007, 2.833, -4.015], [-2.007, 2.833, -4.015], [-4.015, 4.245, -4.015], [-4.015, 9.911, -4.015], [0.0, 4.245, -4.015], [-4.015, 5.667, -2.007], [-2.007, 7.089, -2.007], [4.015, 5.667, -2.007], [-6.022, 7.089, -2.007], [0.0, 5.667, -2.007], [-2.007, 1.422, -2.007], [-2.007, 8.5, 0.0], [-6.022, 8.5, 0.0], [-2.007, 2.833, 0.0], [-4.015, 4.245, 0.0], [-4.015, 9.911, 0.0], [0.0, 4.245, 0.0], [-4.015, 5.667, 2.007], [-2.007, 7.089, 2.007], [4.015, 5.667, 2.007], [-6.022, 7.089, 2.007], [0.0, 5.667, 2.007], [-2.007, 1.422, 2.007], [-2.007, 8.5, 4.015], [-6.022, 8.5, 4.015], [-2.007, 2.833, 4.015], [-4.015, 4.245, 4.015], [-4.015, 9.911, 4.015], [0.0, 4.245, 4.015], [-4.015, 5.667, 6.022], [-2.007, 7.089, 6.022], [4.015, 5.667, 6.022], [-6.022, 7.089, 6.022], [0.0, 5.667, 6.022], [-2.007, 1.422, 6.022], [0.003, 4.217, 7.984], [-4.008, 4.253, 8.027], [-3.998, 9.916, 8.036], [-2.03, 2.836, 8.021], [-5.989, 8.492, 8.022], [-1.991, 8.485, 8.071], [0.032, 5.624, 9.941], [-4.035, 11.387, 10.006], [-3.957, 5.606, 10.074], [-5.962, 7.026, 9.976], [1.996, 7.135, 10.052], [-2.007, 7.134, 10.165], [0.16, 4.206, 11.972], [-5.932, 8.374, 11.983], [-1.861, 2.955, 12.055], [-3.963, 4.272, 12.121], [-4.168, 10.147, 12.102], [-2.174, 8.839, 12.138], [-0.206, 6.846, 12.728], [-7.858, 5.994, 14.183], [-1.857, 1.787, 14.252], [-5.92, 7.376, 14.176], [-2.356, 7.694, 14.387], [1.603, 4.47, 14.696], [-4.14, 5.362, 14.824], [-0.378, 6.631, 16.166], [-3.537, 9.552, 16.274], [-1.538, 3.31, 16.715], [-4.789, 3.631, 17.988], [1.457, 3.644, 18.148], [-2.858, 6.334, 18.134], [-0.709, 0.691, 18.343], [-5.834, 6.514, 19.677], [-1.715, 3.746, 19.932], [-3.65, 9.201, 19.894], [0.284, 6.539, 19.907], [-2.712, 6.415, 21.637], [-4.698, 3.644, 21.674], [1.293, 3.615, 21.696], [-0.689, 0.8, 21.639], [-3.775, 9.394, 23.401], [0.271, 6.486, 23.408], [-5.69, 6.477, 23.397], [-1.708, 3.619, 23.424], [-4.692, 3.626, 25.191], [-2.693, 6.532, 25.161], [-0.75, 0.783, 25.192], [1.27, 3.609, 25.148], [-5.761, 6.515, 27.027], [-1.772, 3.644, 26.919], [-3.819, 9.36, 26.936], [0.34, 6.335, 26.992]]}}], "notes_on_the_results": {"notes": ["in cell 1 the two interfaces together are rich in the semiconductor's anions, as the search could choose among a face's endings and add atoms; a real contact with fewer to draw on could have another barrier", "in its cell the two crystals have mixed, so the interface isn't abrupt: the barrier there is that of the mixed layer found, and not of the contact's own crystal and face, and the interface energy includes the heat of that reaction, as far as this thin cell and short search let it go", "the search could add or remove atoms at the chemical potentials given, as if from a reservoir, and the interface energy includes what that gained; had the two crystals been their only source, with pure elements left over or the alloy's proportions shifted, the same cells would give 0.85 J/m², or less if those elements reacted in turn"]}, "run_times": ["structure search with the learned potential PET-MAD (125 atoms): 539 s on 16 vCPUs (AMD EPYC).", "r²SCAN relaxation of a contact's cell in our DFT code (125 atoms): 211 s on 16 vCPUs (Intel Xeon).", "r²SCAN single point of a contact's cell in our DFT code (125 atoms): 65 s on 32 vCPUs (AMD EPYC).", "r²SCAN single point of the bulk semiconductor in our DFT code (4 atoms): 3 s on 16 vCPUs (AMD EPYC).", "r²SCAN single points of the bulk references in our DFT code, 6 runs (1 to 4 atoms): 3 to 17 s each on 8 vCPUs (AMD EPYC, Intel Xeon).", "r²SCAN single points of the bulk references in our DFT code (1 atoms): 5 s on 16 vCPUs (AMD EPYC)."]}